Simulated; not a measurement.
{"formula": "H2S", "space_group": "Pbcm", "property": "spin–orbit splittings at the band edges", "method": {"name": "r²SCAN with spin–orbit coupling", "program": "dft", "known_error": "In our tests on 11 semiconductors with no atom heavier than tellurium, r²SCAN's split-off energies were typically 5% under the measured ones (in Carrier and Wei, arXiv:cond-mat/0403409), while its gaps are usually too narrow, and its spin splittings have had only one test against measurement (Sakano et al., arXiv:1205.3005)."}, "notes": ["The bands, and so the gap, were made self-consistent with spin–orbit coupling, with no atom moved.", "The crystal has an inversion, which with time reversal keeps every level twofold, so no band's spins are split.", "Coordinates of k are in the reciprocal axes of the conventional cell.", "The remaining notes are on the crystal's structure and ground state.", "In a crystal of molecules, the gap in r²SCAN+rVV10 was typically 35 to 45% narrower than by G₀W₀ in our tests."], "values": {"r²SCAN_gap_without_the_coupling_eV": 4.82, "r²SCAN_gap_with_the_coupling_eV": 4.82, "valence_top_at": "near k = (0.5, 0, 0.38)", "conduction_bottom_at": "zone-boundary point k = (0.5, 0, 0)", "valence_spin_splitting_meV": 0, "valence_spin_splitting_coefficient_α_eV_Å": 0, "conduction_spin_splitting_meV": 0, "conduction_spin_splitting_coefficient_α_eV_Å": 0}, "structure": {"cell": {"a": 4.008, "b": 12.934, "c": 6.495}, "sites": [["H", "4d", 0.1852, 0.2209, 0.25], ["H", "4d", 0.2025, 0.0677, 0.25], ["H", "8e", 0.3177, 0.6237, 0.598], ["S", "4d", 0.0363, 0.6416, 0.25], ["S", "4d", 0.4591, 0.3953, 0.25]], "relaxed_in": "r²SCAN+rVV10", "starting_structure": "a calculated one from the Materials Project"}, "ground_state": {"method": "r²SCAN+rVV10", "program": "dft", "energy_above_hull_meV_per_atom": 0, "magnetic_order": "none"}, "notes_on_the_results": {"notes": ["Without the coupling, neither edge is a threefold level that lies clear of the other bands, so no split-off energy is given."]}, "run_times": {"this_property": ["r²SCAN single point, 2 runs (24 atoms): 7 s (30 k-points) and 12 s (112 k-points) on 4 vCPUs (AMD EPYC).", "r²SCAN single point with band energies (24 atoms, 30 k-points, bands at 58 k-points): 19 s on 16 vCPUs (Intel Xeon).", "r²SCAN single point with band energies (24 atoms, 30 k-points, bands at 11 k-points): 7 s on 4 vCPUs (AMD EPYC).", "r²SCAN+SOC single point with band energies (24 atoms, 30 k-points, with a search for the band edges over many further k-points): 10 s on 16 vCPUs (AMD EPYC).", "Together these used 9.5 vCPU-minutes."]}}